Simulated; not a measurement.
{"formula": "YbCO3", "space_group": "Pmmn", "property": "spin–orbit splittings at the band edges", "method": {"name": "r²SCAN with spin–orbit coupling", "program": "dft", "known_error": "In our tests on 11 semiconductors with no atom heavier than tellurium, r²SCAN's split-off energies were typically 5% under the measured ones (in Carrier and Wei, arXiv:cond-mat/0403409), while its gaps are usually too narrow, and its spin splittings have had only one test against measurement (Sakano et al., arXiv:1205.3005)."}, "notes": ["The bands, and so the gap, were made self-consistent with spin–orbit coupling, with no atom moved.", "The crystal has an inversion, which with time reversal keeps every level twofold, so no band's spins are split.", "Coordinates of k are in the reciprocal axes of the conventional cell.", "The remaining notes are on the crystal's structure and ground state.", "r²SCAN binds trivalent Yb too weakly, by about 0.6 eV for each Yb atom beyond its usual error, and divalent YbCl₂ by 0.4, in our tests against measurement.", "r²SCAN puts ytterbium's filled 4f states too high, so the real gap may be much wider than r²SCAN's.", "With spin–orbit coupling a gap in r²SCAN is usually too narrow, so it needn't be nearer the real one than the gap without."], "values": {"r²SCAN_gap_without_the_coupling_eV": 0.97, "r²SCAN_gap_with_the_coupling_eV": 0.57, "valence_top_at": "near k = (0.5, 0.17, 0.5)", "conduction_bottom_at": "near k = (0.46, 0, 0)", "valence_spin_splitting_meV": 0, "valence_spin_splitting_coefficient_α_eV_Å": 0, "conduction_spin_splitting_meV": 0, "conduction_spin_splitting_coefficient_α_eV_Å": 0}, "structure": {"origin_choice": 2, "cell": {"a": 4.848, "b": 5.014, "c": 4.32}, "sites": [["Yb", "2a", 0.25, 0.25, 0.1077], ["C", "2b", 0.25, 0.75, 0.4968], ["O", "2b", 0.25, 0.75, 0.1966], ["O", "4e", 0.25, 0.5263, 0.6408]], "relaxed_in": "r²SCAN", "starting_structure": "a calculated one from the Alexandria database"}, "ground_state": {"method": "r²SCAN", "program": "dft", "energy_above_hull_meV_per_atom": 211, "magnetic_order": "none"}, "notes_on_the_results": {"notes": ["Without the coupling, neither edge is a threefold level that lies clear of the other bands, so no split-off energy is given.", "The remaining notes are on the crystal's structure and ground state.", "Another structure of this formula, one built by analogy in space group C2, lies 121 meV per atom below the crystal."]}, "run_times": {"this_property": ["r²SCAN+SOC single point with band energies (10 atoms, 150 k-points, with a search for the band edges over many further k-points): 9 s on 16 vCPUs (AMD EPYC)."]}}